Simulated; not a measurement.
{"formula": "Ba3Zn8Ga3", "space_group": "C2/m", "property": "plasma frequency and Fermi velocity", "method": {"name": "r²SCAN", "program": "The DFT code and BoltzTraP2 26.3.1", "known_error": "In our tests on 28 metals, its plasma frequencies missed the measured ones by 13% in the median and were mostly too high, most of all in the magnets Fe and FeSn, at 1.7 and 2.6 times the measured."}, "notes": ["BoltzTraP2 interpolated the bands from 4057 irreducible k-points. The sums over the Fermi surface are at 300 K, without spin–orbit coupling. The plasma frequency is Drude's, unscreened. All electrons are taken to have one mean free path λ, which isn't calculated. Correlations that make electrons heavier are left out."], "values": {"plasma_frequency_eV": 3.26, "rms_fermi_velocity_1e5_m_per_s": 4.81, "resistivity_times_mean_free_path_1e-16_ohm_m2": 24.6, "lowest_plasma_frequency_eV": 2.38, "highest_plasma_frequency_eV": 4.06, "resistivity_times_mean_free_path_along_best_axis_1e-16_ohm_m2": 15.9, "resistivity_times_mean_free_path_along_worst_axis_1e-16_ohm_m2": 40.3}, "structure": {"cell": {"a": 16.811, "b": 4.352, "c": 11.479, "beta": 131.29}, "sites": [["Ba", "2a", 0, 0, 0], ["Ba", "4i", 0.2933, 0, 0.2932], ["Zn", "4i", 0.1048, 0, 0.3996], ["Zn", "4i", 0.1122, 0, 0.8213], ["Zn", "4i", 0.3098, 0, 0.6021], ["Zn", "4i", 0.4989, 0, 0.2828], ["Ga", "2c", 0, 0, 0.5], ["Ga", "4i", 0.3193, 0, 1.0014]], "relaxed_in": "r²SCAN", "starting_structure": "a calculated one from the Alexandria database"}, "ground_state": {"method": "r²SCAN", "program": "dft", "energy_above_hull_meV_per_atom": 91, "magnetic_order": "none"}, "notes_on_the_results": {"notes": ["The plasma frequency is 4.06 eV along b, 3.12 at 7° from the normal to the bc plane and 2.38 at 7° from c, with a root mean square of 3.26. On their own k-mesh, these sums have 0.40 states per eV and atom at the Fermi level.", "The resistivity times λ is 15.9 × 10⁻¹⁶ Ω m² along b, 29.1 at 17° from the normal to the bc plane and 40.3 at 17° from c, with a harmonic mean of 24.6."]}, "run_times": {"this_property": ["r²SCAN single point with band energies, 10 runs (14 atoms, 160 k-points): from 14 s (bands at 85 k-points) to 1.7 min (bands at 2,029 k-points) on 16 vCPUs, summing to 7.2 min.", "BoltzTraP2, band interpolation and Boltzmann transport, 4 runs (14 atoms, 8 bands): from 3 s (85 irreducible k-points) to 8 s (1,411 irreducible k-points) on 4 vCPUs (Intel Xeon), summing to 19 s.", "BoltzTraP2, band interpolation and Boltzmann transport (14 atoms, 8 bands, 4,057 irreducible k-points): 1.8 min on 32 vCPUs (AMD EPYC).", "Together these used 2.9 vCPU-hours."]}}